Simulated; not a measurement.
{"material": "amorphous Ge₂₅Se₇₀S₅", "nominal_atomic_percent": {"Ge": 25.0, "S": 5.0, "Se": 70.0}, "how_its_cells_were_made": "A learned potential (a NEP) cooled 6 melts of about 100 atoms (starting temperature 1200 K) at 0.7 K/ps, under 0.3 GPa, and another, PET-MAD, annealed them. VASP, in r²SCAN+rVV10 without spin, then relaxed each glass's atoms and volume at 0 K. The melts were cooled under a load, which was chosen to bring six trial glasses near their measured densities. So fast a quench leaves more disorder than a real glass has, and the composition may really crystallise or unmix.", "cell": "Number 3 of 6. One cell's values scatter about the glass's.", "atoms_in_the_cell": {"Ge": 25, "S": 5, "Se": 70}, "structure": {"method": "A learned potential's quench, last relaxed in r²SCAN+rVV10 by our DFT code.", "cubic_cell_side_angstrom": 14.697, "positions_angstrom": {"Ge": [[3.28, 12.8, 6.67], [7.45, 5.2, 10.07], [5.44, 9.53, 0.01], [8.8, 8.63, 0.87], [2.41, 4.22, 5.74], [3.25, 2.39, 13.41], [14.27, 10.84, 12.13], [7.76, 12.21, 10.79], [12.76, 13.8, 8.03], [1.65, 1.41, 1.56], [2.89, 14.1, 9.46], [8.73, 0.98, 0.09], [5.45, 1.14, 1.27], [7.69, 3.19, 2.79], [13.72, 5.15, 11.1], [4.77, 4.19, 8.92], [14.67, 12.86, 0.49], [10.61, 7.97, 3.8], [1.66, 7.56, 5.07], [0.32, 6.37, 8.15], [10.37, 5.39, 10.84], [9.53, 0.16, 6.81], [0.8, 10.93, 4.81], [1.9, 10.01, 13.76], [13.12, 8.72, 6.21]], "S": [[5.63, 2.4, 3.08], [0.77, 6.31, 10.34], [12.07, 6.66, 11.46], [8.49, 3.14, 0.68], [0.88, 0.33, 9.92]], "Se": [[5.16, 11.46, 6.21], [12.82, 7.28, 8.04], [12.01, 8.04, 1.84], [4.36, 14.56, 11.25], [5.81, 11.01, 11.55], [0.19, 0.49, 14.62], [13.07, 12.36, 13.51], [13.01, 3.56, 9.47], [14.28, 4.01, 13.09], [13.03, 10.49, 10.15], [4.65, 4.1, 6.56], [13.59, 13.0, 2.6], [8.12, 13.01, 7.33], [3.53, 8.35, 13.89], [5.54, 11.71, 13.77], [9.38, 10.78, 0.04], [9.41, 2.24, 4.15], [11.07, 0.44, 0.27], [7.35, 5.52, 3.17], [11.84, 1.51, 2.15], [0.38, 4.28, 6.99], [5.55, 2.37, 13.92], [9.09, 9.06, 11.36], [3.87, 0.27, 7.46], [12.22, 12.66, 6.01], [5.46, 9.66, 2.36], [9.3, 13.29, 12.3], [2.55, 11.85, 8.71], [6.97, 7.79, 14.29], [12.08, 12.64, 9.98], [2.58, 5.73, 3.92], [2.78, 3.25, 9.79], [4.75, 11.91, 2.65], [5.4, 6.33, 9.76], [10.41, 6.94, 0.53], [6.94, 13.8, 9.2], [0.46, 1.76, 3.58], [10.75, 14.19, 4.9], [8.47, 5.23, 12.24], [13.76, 10.74, 3.17], [12.01, 3.84, 13.95], [11.01, 9.52, 5.55], [12.17, 3.9, 1.52], [2.16, 7.62, 7.4], [2.52, 0.2, 12.78], [8.48, 8.84, 3.22], [8.43, 0.8, 12.41], [14.57, 8.84, 13.38], [2.62, 9.5, 4.21], [8.98, 10.58, 9.57], [8.35, 2.18, 6.3], [8.42, 5.67, 5.23], [2.37, 1.99, 4.92], [0.16, 0.21, 7.82], [2.28, 3.45, 0.63], [11.1, 0.75, 8.47], [7.23, 14.25, 1.27], [1.87, 11.47, 0.93], [11.1, 3.15, 10.8], [1.69, 13.11, 4.89], [3.48, 14.6, 1.78], [10.61, 10.01, 12.88], [14.52, 10.5, 6.95], [6.12, 12.62, 4.42], [6.76, 3.0, 9.49], [2.84, 4.2, 11.92], [14.07, 7.48, 4.43], [10.67, 5.73, 4.6], [9.29, 6.05, 8.83], [1.85, 11.45, 11.87]]}}, "density": {"method": "The volume that VASP's r²SCAN+rVV10 gave after the learned potential's quench.", "known_error": "It was about 4% under the measured density in 32 chalcogenide glasses and films.", "g_per_cm3": 3.93}, "thermal_conductivity": {"method": "Calculated by the harmonic theory of Allen and Feldman, in r²SCAN+rVV10 without spin, by our plane-wave PAW DFT code. That relaxed the cell's atoms again at its volume, to 0.003 eV/Å, and found its force constants by perturbation theory, at 300 eV and Γ. They were interpolated to 4×4×4 wavevectors, with the long-ranged forces of the Born charges. A mode's diffusivity sums its couplings to the others by the heat flux, and we gave that sum's delta function a Gaussian's standard deviation of 0.41 meV, which is four spacings of the lower half of the modes. The modes have Bose–Einstein statistics, and the structure is frozen at every temperature. Anharmonicity, the long free paths of sound waves, any electrons' heat and a film's interfaces are left out.", "known_error": "It usually reads low, and it failed its check on changes. For about 35 chalcogenide glasses and films at room temperature, it gave a median of about 0.75 of the measured value, and 0.6 to 1.15 for eight in ten. Most bulk selenides read about 0.7, as did Ge₂Sb₂Te₅, the best-measured film, while one laboratory's films and two Te-rich glasses mostly read high. It followed the changes among bulk Ge–Ga–Se glasses, but among like tellurides it did worse than assuming none. Other temperatures are unchecked, and many such glasses soften or crystallise below 600 K.", "at_300_k_w_per_m_k": 0.135, "along_x_y_and_z_at_300_k_w_per_m_k": [0.153, 0.0957, 0.155], "by_temperature_w_per_m_k": {"100 K": 0.12, "150 K": 0.128, "200 K": 0.131, "250 K": 0.133, "300 K": 0.135, "400 K": 0.136, "500 K": 0.136, "600 K": 0.137}}, "dielectric_response": {"method": "Perturbation theory in r²SCAN+rVV10 by our DFT code, on one shifted k-point, with the ions' part from the harmonic modes at Γ. One soft mode can dominate that part in a cell.", "known_error": "These weren't checked against measurements, and defect levels in a quenched cell's gap can inflate them. In 99 chalcogenide cells the electronic constant was a median 6% above that of a method in VASP, and the static one 9%.", "electronic_dielectric_constant": 5.74, "static_dielectric_constant": 7.38, "mean_born_charges_e": {"Ge": 2.37, "S": -1.35, "Se": -0.75}}, "run_times": ["r²SCAN+rVV10 relaxation, perturbation theory with a field and Allen–Feldman sums in our DFT code (100 atoms): 1,160 s on 16 vCPUs (AMD EPYC)."]}